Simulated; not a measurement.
{"formula": "Ag2Ru2O7", "space_group": "C2/m", "property": "Bader charges", "method": {"name": "r²SCAN, with Bader's analysis of the density", "program": "our DFT code", "known_error": "In our tests on over 100 crystals, our DFT code's and VASP's mean charges of an element differed by 0.01 e in the median, and by about 0.3 e at most, in perchlorates, where our DFT code's match a calculation with all the electrons."}, "notes": ["Sites are numbered by element in the order of the structure's list, and are given only where an element's atoms differ by 0.05 e or more.", "A Bader charge is not an oxidation state: in a salt it's usually smaller, and in an alloy it also counts how the atoms share the space.", "Our own script averages the atoms' charges, and gives any maximum of the density on a bond between two like atoms of a non-metal or metalloid to those atoms.", "The remaining notes are on the crystal's structure and ground state.", "r²SCAN can choose the wrong magnetic order, or give one to a crystal that really has none."], "caution": "The crystal's structure or ground state is in some doubt; see the notes after the results.", "values": {"mean_charges_e": {"Ag": 0.89, "Ru": 2.13, "O": -0.86}, "charges_of_unlike_sites_e": {"O1": -0.87, "O2": -0.93, "O3": -0.83}, "mean_basin_volumes_Å3": {"Ag": 18.2, "Ru": 11.8, "O": 15.4}}, "structure": {"cell": {"a": 6.342, "b": 9.671, "c": 5.59, "beta": 99.81}, "sites": [["Ag", "4g", 0, 0.3124, 0], ["Ru", "4i", 0.2581, 0, 0.3872], ["O", "2c", 0, 0, 0.5], ["O", "4i", 0.4268, 0, 0.6894], ["O", "8j", 0.2261, 0.1532, 0.2147]], "relaxed_in": "r²SCAN", "starting_structure": "a calculated one from the Alexandria database"}, "ground_state": {"method": "r²SCAN", "program": "our DFT code", "energy_above_hull_meV_per_atom": 40, "magnetic_order": "antiferromagnetic"}, "notes_on_the_results": {"notes": ["The remaining notes are on the crystal's structure and ground state.", "The crystal lies 40 meV per atom above another structure of this formula, one built by analogy with a form of Ag₂Ir₂O₇, in space group Fd-3m.", "Without a U, the gap in r²SCAN of a compound with moments on an open d shell can be several times too narrow.", "The ground state leaves out spin–orbit coupling, which is strong on Ru, and can change or remove the moments, and with them the order and any gap."]}, "run_times": {"this_property": ["Our DFT code, r²SCAN single point with Bader charges (22 atoms, 120 k-points, spin-polarised): 36 s on 16 vCPUs (AMD EPYC)."]}}